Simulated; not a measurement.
{"formula": "Mg4Ni2Ga3", "space_group": "C2/m", "property": "electric field gradients and quadrupole couplings", "method": {"name": "r²SCAN", "program": "our DFT code", "known_error": "In our tests on 74 crystals, 83 quadrupole couplings of various elements lay typically 10% from the measured ones, and within 25% four times in five, though small ones can be far off."}, "notes": ["The gradients are for atoms at rest. Vzz is the tensor's principal value of largest size. A coupling is the size of eQVzz/h, for the isotope's tabulated quadrupole moment Q (Stone, IAEA, INDC(NDS)-0833, 2021). A site's number counts its element's sites in the structure's order.", "The gradient at Ni is less sure than the known error says. In our repeats of gradients over 0.3 × 10²¹ V/m² that passed our other checks, our DFT code's and VASP's sizes differed by over a quarter at 17 of 48 sites of Ni and 12 of 44 of Ir, against 4% of all others."], "caution": "Some of these results are doubtful; see the notes after them.", "values": {"sites": {"Mg1": {"Vzz_1e21_V_per_m2": -0.94, "asymmetry": 0.78, "isotope": "25Mg", "quadrupole_coupling_size_MHz": 4.51, "highest_NQR_line_MHz": 1.24}, "Mg2": {"Vzz_1e21_V_per_m2": -1.59, "asymmetry": 0.06, "isotope": "25Mg", "quadrupole_coupling_size_MHz": 7.64, "highest_NQR_line_MHz": 2.29}, "Ni": {"Vzz_1e21_V_per_m2": 0.75, "asymmetry": 0.82, "isotope": "61Ni", "quadrupole_coupling_size_MHz": 2.92, "highest_NQR_line_MHz": 1.62}, "Ga1": {"Vzz_1e21_V_per_m2": 12.9, "asymmetry": 0.93, "Vzz_axis": "at 90° to its shortest bond (to Ni)", "isotope": "69Ga", "quadrupole_coupling_size_MHz": 53.2, "highest_NQR_line_MHz": 30.2}, "Ga2": {"Vzz_1e21_V_per_m2": 10.7, "asymmetry": 0.67, "Vzz_axis": "at 82° to its shortest bond (to Ni)", "isotope": "69Ga", "quadrupole_coupling_size_MHz": 44.4, "highest_NQR_line_MHz": 23.8}}}, "structure": {"cell": {"a": 13.493, "b": 4.089, "c": 5.456, "beta": 97.7}, "sites": [["Mg", "4i", 0.2204, 0, 0.1908], ["Mg", "4i", 0.4144, 0, 0.6298], ["Ni", "4i", 0.4105, 0, 0.1042], ["Ga", "2a", 0, 0, 0], ["Ga", "4i", 0.1348, 0, 0.6892]], "relaxed_in": "r²SCAN", "starting_structure": "a calculated one from the Alexandria database"}, "ground_state": {"method": "r²SCAN", "program": "our DFT code", "energy_above_hull_meV_per_atom": 48, "magnetic_order": "none"}, "notes_on_the_results": {"notes": ["By Löwdin's projections, Ga1's p orbital along the axis of Vzz holds 0.87 electrons, and the two across it 0.99 each on average; Ga2's p orbital along the axis of Vzz holds 0.94 electrons, and the two across it 1.13 each on average. These counts move charge from anions to cations, so they compare only between sites with like neighbours, and to about 0.03 electron. In our tests an imbalance of under 0.2 electron followed the gradient poorly.", "At Mg1, Mg2 and Ni, a coarser mesh of k-points may change the gradient by up to a quarter, or by 0.04 × 10²¹ V/m² where it is small.", "Where the asymmetry is near 1, Vzz's sign and axis say little."]}, "run_times": {"this_property": ["Our DFT code, r²SCAN single point with electric field gradients, 2 runs (9 atoms): 26 s (1,440 k-points) and 48 s (2,880 k-points) on 16 vCPUs (AMD EPYC).", "Our DFT code, r²SCAN single point (9 atoms, 576 k-points): 17 s on 16 vCPUs (AMD EPYC).", "Together these used 24 vCPU-minutes."]}}